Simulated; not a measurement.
{"formula": "BiScBr6", "space_group": "C2", "property": "relaxed structure and formation energy", "method": {"name": "r²SCAN+rVV10", "program": "dft", "known_error": "On layered crystals in our tests, it missed measured formation enthalpies by 0.08 eV per atom and volumes by 1.9% on average. Its competing phases and elements may have used any of our builds. Put on one zero, their energies agreed within 0.13 meV per atom in nine of ten, but about one magnetic run in fifty ended in another state."}, "notes": ["A learned potential took the relaxation's first steps, and DFT finished it. No distortion of lower symmetry was looked for, except any that an order of spins or orbitals brings, so the crystal may be unstable against one.", "The values with spin–orbit coupling rest on a further run, with no atom moved. All the others leave it out. In our tests on four compounds of Pb, formation energies lay 0.12 eV per atom below measured enthalpies on average without the coupling, and 0.03 below with it.", "The hull is built from a list of measured and predicted phases of these elements, in the same method. Most of those were relaxed by a learned potential and then loosely by DFT, which in a few left the potential's cell as it was.", "In our tests the cohesive energies of 22 transition metals missed by 0.4 eV per atom on average, and a compound carries its elements' errors in proportion.", "Without spin–orbit coupling, which lowers free atoms of Tl, Pb, Bi and Po, the cohesive energy is too high.", "A label such as Br1 counts that element's sites, in the structure's order.", "Through its 6 Br, Bi shares edges with 3 Sc. Through its 6 Br, Sc shares edges with 3 Bi.", "Our list of phases has no other structure of this formula, so none was compared.", "Without spin–orbit coupling, the gap in r²SCAN+rVV10 of a compound of Pb, Bi or Po can be far wider than the real one, as it is in PbTe and Bi₂Te₃.", "With spin–orbit coupling a gap in r²SCAN+rVV10 is usually too narrow, so it needn't be nearer the real one than the gap without."], "values": {"formation_energy_eV_per_atom": -1.381, "energy_above_hull_meV_per_atom": 3, "cohesive_energy_eV_per_atom": 3.34, "band_gap_eV": 3.34, "gap_is_direct": false, "least_direct_gap_eV": 3.39, "density_g_per_cm3": 4.64, "volume_Å3_per_atom": 32.83, "magnetic_order": "none", "formation_energy_with_spin_orbit_eV_per_atom": -1.332, "band_gap_with_spin_orbit_eV": 2.65, "least_direct_gap_with_spin_orbit_eV": 2.69, "dimensions_of_bonding": 2, "is_polar": true, "nearest_neighbours_Å": {"Sc–Br": 2.65, "Bi–Br": 2.85}, "neighbours": {"Bi": "6 Br (2 at 2.85 and 4 at 2.86 Å) [BiBr₆ octahedron, angles 83 to 94°]", "Sc": "6 Br (2 at 2.65 and 4 at 2.66 Å) [ScBr₆ octahedron]", "Br1": "1 Sc at 2.66 Å and 1 Bi at 2.86 Å (Sc–Br–Bi 93°)", "Br2": "1 Sc at 2.65 Å and 1 Bi at 2.85 Å (Sc–Br–Bi 93°)", "Br3": "1 Sc at 2.66 Å and 1 Bi at 2.86 Å (Sc–Br–Bi 93°)"}, "shortest_distances_of_other_pairs_Å": {"Bi–Sc": 4.0}, "lowest_mixture_of_other_formulas": [{"formula": "BiBr3", "space_group": "C2/m", "share_of_atoms": 0.5, "formation_energy_eV_per_atom": -0.814, "structure_is_from": "the Materials Project"}, {"formula": "ScBr3", "space_group": "R-3", "share_of_atoms": 0.5, "formation_energy_eV_per_atom": -1.954, "structure_is_by_analogy": true}], "energy_above_that_mixture_meV_per_atom": 3}, "structure": {"cell": {"a": 6.936, "b": 12.03, "c": 6.701, "beta": 110.01}, "sites": [["Bi", "2a", 0, 0, 0], ["Sc", "2a", 0, 0.3324, 0], ["Br", "4c", 0.2346, 0.1777, 0.2519], ["Br", "4c", 0.2309, 0.3322, 0.7559], ["Br", "4c", 0.2371, 0.4874, 0.2486]], "relaxed_in": "r²SCAN+rVV10", "before_relaxation": {"source": "a guess, made by putting other elements into another crystal's structure, and relaxing or resizing it with learned potentials", "space_group": "C2", "cell": {"a": 7.034, "b": 12.161, "c": 7.046, "beta": 109.34}, "sites": [["Bi", "2a", 0, 0, 0], ["Sc", "2a", 0, 0.3332, 0], ["Br", "4c", 0.2266, 0.1782, 0.2354], ["Br", "4c", 0.2284, 0.3367, 0.7649], ["Br", "4c", 0.2377, 0.4844, 0.2368]]}}, "notes_on_the_results": {"notes": ["The strongest bonds, judged by their lengths, form layers, and the shortest contact between those is Br–Br at 3.81 Å.", "The formation energy is relative to rhombohedral Bi, hcp Sc (ferromagnetic in r²SCAN+rVV10, unlike the real metal; the moments lower that metal by about 40 meV per Sc atom) and solid Br₂.", "No moments survive from a start with parallel spins.", "The band gap is indirect, from a point near k = (0.18, 0.35, 0.18) to a point near k = (0.44, 0, −0.44). The least direct gap lies at a point near k = (0.16, 0.38, 0.18). Here k is in the reciprocal axes of the conventional cell."]}, "run_times": {"relaxation_and_ground_state": ["The learned potential PET-MAD, first guess at the structure, which DFT may not use (8 atoms): 13 s on 4 vCPUs (Intel Xeon).", "r²SCAN+rVV10 single point, 2 runs (8 atoms): 5 s (3×3×3 k-mesh) and 19 s (36 k-points, spin-polarised) on 4 vCPUs.", "r²SCAN+rVV10 relaxation (8 atoms, 36 k-points, 7 steps): 25 s on 4 vCPUs (Intel Xeon).", "r²SCAN+rVV10 relaxation (8 atoms, 135 k-points, 2 steps): 7 s on 16 vCPUs (AMD EPYC).", "r²SCAN+rVV10 single point with band energies (8 atoms, 36 k-points, bands at 70 k-points): 7 s on 16 vCPUs (AMD EPYC).", "r²SCAN+rVV10 single point with band energies, 2 runs (8 atoms, 36 k-points): 15 s (bands at 27 k-points) and 20 s (bands at 38 k-points) on 4 vCPUs.", "r²SCAN+rVV10+SOC single point with band energies, 2 runs (8 atoms, 3×3×3 k-mesh): 6 s (with a search for the band edges over many further k-points) and 7 s (bands at 15 k-points) on 16 vCPUs (AMD EPYC).", "Together these used 14 vCPU-minutes."]}}